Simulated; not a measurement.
{"material": "Ni(111) on LiTaO₃(11−20) (lithium niobate structure)", "family": "metal films on oxides and halides", "design": {"metal": "Ni(111)", "substrate": "LiTaO3(11-20)"}, "interface": "Ni(111) on LiTaO₃(11−20) (lithium niobate structure)", "metal_structure": "fcc", "model": "A clean film on a clean face, at 0 K. It is strained to a common cell with at least six of its atoms to a layer, and never to a smaller one or a multiple of that, even where the two lattices match, so it usually meets the face at many different sites. The work of adhesion is the work to part them, or twice the metal's surface energy if that is less. The contact angle follows from it by the Young–Dupré equation.", "method": "r²SCAN+rVV10 with PAW, in the DFT code. The learned potential PET-MAD searched for the face's reconstruction and the film's placing, and DFT relaxed the lowest that it found, with the ceramic's lower half held and the film's outer layers rigid. There is no dipole correction. The search had left different reconstructions on the slab's top and its underside, and the film was laid on each. The first is the top's, and the second is the underside's, copied to the top. The work is counted from the more stable interface, which is the first, to the lower of the two bare slabs and of the two free films. The structures, the distances and the work before the sides relax are that interface's. The ceramic's surface energy is that of a slab with the lower of those two reconstructions on both sides, by r²SCAN+rVV10, with its own PAW datasets and a smooth cutoff centred on 540 eV. Each material's crystal, the ceramic's surface energy and the metal's were calculated once beforehand, and aren't among this design's timed runs. The crystals are from the DFT code, and a surface energy whose method isn't given above is from the DFT code.", "check_against_measurements": {"summary": "The work of adhesion was compared with published wetting, mostly read at second hand (Harding 1970, Ogino 1973, Li 1992, Gladkikh 2015, and others). Nearly all is of liquid drops, whose works were divided by 0.78, the median ratio of the liquids' measured tensions to the calculated surface energies. On 46 pairs, changes were 0.73 J/m² off, against 0.84 for predicting none, but changes of substrate alone were no better than predicting none, and Fe, Co and Ni on silica came out about 1 J/m² too low. So the least change is supported only for a change of metal. A single contact angle, fitted to all pairs, does better, at 0.60. Pairs that reacted in the laboratory were left out, though some are allowed here, such as Ti on MgO. The angle was not scored, and the height and the barrier are unchecked. Three pairs that were found later, on Y₂O₃ and BaTiO₃, were missed by 0.4 to 0.6 J/m², and leave those figures nearly as they are. Only 16 of the listed crystals were compared, so the rest are unchecked, as are films of Sb, Bi and compounds.", "properties": {"work of adhesion": {"bar": "missed, with an error in a change of 0.73 J/m² where at most 0.45 was allowed, and 73% of signs right where 80% were needed", "least_change_taken_as_resolved": "0.8 J/m²"}}, "failed": {"a work of adhesion's change between two substrates": "an error in a change of 0.68 J/m², against a bar of 0.45 and 0.60 for predicting no change"}}, "warnings": ["The pair was screened for reactions by a potential with no spin, which can miss this metal's.", "There is no Hubbard U, and no spin unless the metal is a magnet, so electrons that pass to the oxide's cations are poorly described."], "caution": "Some of these results are doubtful; see the notes after them.", "work_of_adhesion_J_per_m2": 1.26, "work_to_part_J_per_m2": 1.26, "work_to_part_before_sides_relax_J_per_m2": 2.53, "work_to_part_by_PET_MAD_J_per_m2": null, "given_back_as_sides_relax_J_per_m2": null, "contact_angle_degrees": 119, "metal_surface_energy_J_per_m2": 2.47, "ceramic_surface_energy_mean_of_both_faces_J_per_m2": 1.48, "first_layer_above_highest_ceramic_atom_angstrom": 1.45, "first_layer_to_nearest_ceramic_atom": {"Ni–O": {"least_angstrom": 1.88, "mean_angstrom": 2.27, "film_atoms": 15, "film_atoms_near_the_least": 10, "near_means_within_angstrom": 0.35}, "Ni–Li": {"least_angstrom": 2.66, "mean_angstrom": 3.18, "film_atoms": 15, "film_atoms_near_the_least": 7, "near_means_within_angstrom": 0.35}, "Ni–Ta": {"least_angstrom": 2.56, "mean_angstrom": 3.08, "film_atoms": 15, "film_atoms_near_the_least": 7, "near_means_within_angstrom": 0.35}}, "in_the_top_angstrom_of_a_cell_of_the_bare_face": "3 O, 2 Li and 1 Ta, for the reconstruction under the film", "area_angstrom2": 81.3, "film_principal_strains": [0.0345, 0.0069], "angle_as_laid_between_film_shortest_in_plane_bond_and_face_shortest_repeat_degrees": 23.6, "k_mesh": [4, 3, 1], "electron_barrier_with_HSE06_edges_eV": 1.48, "ceramic_HSE06_gap_on_its_mesh_eV": 5.5, "barrier_range_over_the_middle_atoms_eV": 0.65, "barrier_definition": "The bulk's HSE06 conduction edge, lined up on the electrostatic potential at the slab's middle atoms, less the slab's r²SCAN+rVV10 Fermi level. The range is the span of those atoms' line-ups. That span is between single sites of a thin, relaxed slab, and isn't the mean's error. In 173 test designs the innermost atoms alone moved the mean by at most about 0.25 eV.", "crystals": ["LiTaO₃ is indexed in R3c, with a = 5.116 Å, c = 13.763 Å, as DFT relaxed it. It started from the Crystallography Open Database's entry 2101846, which PET-MAD relaxed first."], "structure_relaxed_by_PET_MAD": {"cell_angstrom": [[-7.479, 0.0, 0.0], [-0.963, -10.87, 0.0], [0.0, 0.0, 28.895]], "elements": ["O", "O", "O", "O", "O", "O", "Li", "Li", "Li", "Li", "Ta", "Ta", "Ta", "Ta", "O", "O", "O", "O", "O", "O", "O", "O", "O", "O", "O", "O", "Li", "Li", "Li", "Li", "Ta", "Ta", "Ta", "Ta", "O", "O", "O", "O", "O", "O", "O", "O", "O", "O", "O", "O", "Li", "Li", "Li", "Li", "Ta", "Ta", "Ta", "Ta", "O", "O", "O", "O", "O", "O", "O", "O", "O", "O", "O", "O", "Li", "Li", "Li", "Li", "Ta", "Ta", "Ta", "Ta", "O", "O", "O", "O", "O", "O", "Ni", "Ni", "Ni", "Ni", "Ni", "Ni", "Ni", "Ni", "Ni", "Ni", "Ni", "Ni", "Ni", "Ni", "Ni", "Ni", "Ni", "Ni", "Ni", "Ni", "Ni", "Ni", "Ni", "Ni", "Ni", "Ni", "Ni", "Ni", "Ni", "Ni", "Ni", "Ni", "Ni", "Ni", "Ni", "Ni", "Ni", "Ni", "Ni", "Ni", "Ni", "Ni", "Ni", "Ni", "Ni", "Ni", "Ni", "Ni", "Ni", "Ni", "Ni", "Ni", "Ni", "Ni", "Ni", "Ni", "Ni", "Ni", "Ni", "Ni"], "positions_angstrom": [[-5.947, -5.289, 5.868], [-6.428, -10.724, 5.868], [-0.573, -0.55, 6.548], [-1.054, -5.984, 6.548], [-7.687, -3.07, 6.185], [-8.168, -8.505, 6.185], [-6.702, -1.518, 5.5], [-7.184, -6.953, 5.5], [-4.035, -0.266, 7.16], [-4.516, -5.701, 7.16], [-1.447, -2.094, 7.436], [-1.928, -7.529, 7.436], [-7.146, -4.715, 7.097], [-7.628, -10.15, 7.097], [-3.223, -1.953, 7.128], [-3.704, -7.388, 7.128], [-5.798, -0.723, 8.332], [-6.279, -6.158, 8.332], [-1.393, -3.904, 8.319], [-1.874, -9.339, 8.319], [-1.125, -1.261, 9.078], [-1.606, -6.696, 9.078], [-6.229, -3.633, 8.541], [-6.71, -9.068, 8.541], [-3.891, -4.957, 9.152], [-4.372, -10.392, 9.152], [-4.778, -2.41, 8.436], [-5.259, -7.844, 8.436], [-7.641, -2.754, 9.97], [-8.123, -8.188, 9.97], [-5.816, -5.142, 9.916], [-6.298, -10.577, 9.916], [-2.151, -4.906, 9.919], [-2.632, -10.341, 9.919], [-7.619, -4.917, 10.551], [-8.1, -10.352, 10.551], [-2.277, -3.256, 10.812], [-2.758, -8.691, 10.812], [-4.942, -1.313, 10.875], [-5.404, -6.738, 10.869], [-5.169, -4.016, 11.491], [-5.632, -9.464, 11.472], [-2.035, -0.5, 11.537], [-2.525, -5.932, 11.533], [-7.368, -2.215, 11.854], [-7.85, -7.676, 11.84], [-7.558, 0.018, 12.44], [-8.042, -5.417, 12.434], [-3.668, -0.012, 12.473], [-4.184, -5.487, 12.451], [-1.826, -2.322, 12.479], [-2.317, -7.71, 12.474], [-5.539, -2.401, 12.402], [-6.022, -7.862, 12.393], [-3.651, -2.152, 13.072], [-4.133, -7.566, 13.072], [-5.803, -0.559, 13.432], [-6.326, -5.994, 13.364], [-1.457, -3.942, 13.417], [-1.941, -9.33, 13.47], [-1.177, -1.151, 14.039], [-1.681, -6.622, 14.026], [-5.954, -3.236, 14.171], [-6.36, -8.666, 14.136], [-3.929, -5.012, 14.43], [-4.355, -10.295, 14.393], [-3.94, -2.643, 14.903], [-4.485, -8.046, 14.947], [-7.861, -2.668, 15.02], [-8.152, -8.116, 14.893], [-5.81, -5.072, 14.891], [-6.244, -10.532, 14.99], [-2.087, -5.014, 15.15], [-2.549, -10.412, 15.07], [-7.638, -4.862, 15.6], [-8.071, -10.084, 15.526], [-2.274, -3.154, 15.628], [-2.814, -8.587, 15.933], [-4.676, -1.256, 15.954], [-5.583, -6.674, 16.085], [-9.309, -11.852, 17.455], [-10.499, -13.996, 17.452], [-8.164, -5.336, 17.404], [-9.392, -7.499, 17.32], [-10.592, -9.677, 17.458], [-11.776, -11.793, 17.356], [-12.989, -14.076, 17.559], [-10.642, -5.339, 17.494], [-11.898, -7.486, 17.528], [-13.066, -9.675, 17.546], [-6.79, -11.9, 17.467], [-7.956, -14.024, 17.585], [-13.106, -5.323, 17.521], [-6.85, -7.531, 17.434], [-8.017, -9.734, 17.409], [-8.021, -11.143, 19.411], [-9.242, -13.291, 19.445], [-6.935, -4.622, 19.46], [-8.166, -6.781, 19.353], [-9.304, -8.957, 19.416], [-10.548, -11.106, 19.383], [-11.699, -13.28, 19.443], [-9.413, -4.6, 19.431], [-10.606, -6.79, 19.438], [-11.808, -8.935, 19.468], [-13.01, -11.124, 19.457], [-6.728, -13.295, 19.482], [-11.918, -4.6, 19.466], [-13.13, -6.792, 19.486], [-6.866, -8.94, 19.426], [-6.768, -10.392, 21.394], [-7.958, -12.566, 21.394], [-5.692, -3.87, 21.394], [-6.882, -6.044, 21.394], [-8.072, -8.218, 21.394], [-9.262, -10.392, 21.394], [-10.451, -12.566, 21.394], [-8.185, -3.87, 21.394], [-9.375, -6.044, 21.394], [-10.565, -8.218, 21.394], [-11.755, -10.392, 21.394], [-12.944, -12.566, 21.394], [-10.678, -3.87, 21.394], [-11.868, -6.044, 21.394], [-13.058, -8.218, 21.394], [-9.224, -11.841, 23.395], [-10.414, -14.015, 23.395], [-8.148, -5.319, 23.395], [-9.337, -7.493, 23.395], [-10.527, -9.667, 23.395], [-11.717, -11.841, 23.395], [-12.907, -14.015, 23.395], [-10.641, -5.319, 23.395], [-11.83, -7.493, 23.395], [-13.02, -9.667, 23.395], [-6.731, -11.841, 23.395], [-7.92, -14.015, 23.395], [-13.134, -5.319, 23.395], [-6.844, -7.493, 23.395], [-8.034, -9.667, 23.395]]}, "structure_relaxed_by_DFT": {"cell_angstrom": [[-7.479, 0.0, 0.0], [-0.963, -10.87, 0.0], [0.0, 0.0, 28.895]], "elements": ["O", "O", "O", "O", "O", "O", "Li", "Li", "Li", "Li", "Ta", "Ta", "Ta", "Ta", "O", "O", "O", "O", "O", "O", "O", "O", "O", "O", "O", "O", "Li", "Li", "Li", "Li", "Ta", "Ta", "Ta", "Ta", "O", "O", "O", "O", "O", "O", "O", "O", "O", "O", "O", "O", "Li", "Li", "Li", "Li", "Ta", "Ta", "Ta", "Ta", "O", "O", "O", "O", "O", "O", "O", "O", "O", "O", "O", "O", "Li", "Li", "Li", "Li", "Ta", "Ta", "Ta", "Ta", "O", "O", "O", "O", "O", "O", "Ni", "Ni", "Ni", "Ni", "Ni", "Ni", "Ni", "Ni", "Ni", "Ni", "Ni", "Ni", "Ni", "Ni", "Ni", "Ni", "Ni", "Ni", "Ni", "Ni", "Ni", "Ni", "Ni", "Ni", "Ni", "Ni", "Ni", "Ni", "Ni", "Ni", "Ni", "Ni", "Ni", "Ni", "Ni", "Ni", "Ni", "Ni", "Ni", "Ni", "Ni", "Ni", "Ni", "Ni", "Ni", "Ni", "Ni", "Ni", "Ni", "Ni", "Ni", "Ni", "Ni", "Ni", "Ni", "Ni", "Ni", "Ni", "Ni", "Ni"], "positions_angstrom": [[-5.947, -5.289, 5.868], [-6.428, -10.724, 5.868], [-0.573, -0.55, 6.548], [-1.054, -5.984, 6.548], [-7.687, -3.07, 6.185], [-8.168, -8.505, 6.185], [-6.702, -1.518, 5.5], [-7.184, -6.953, 5.5], [-4.035, -0.266, 7.16], [-4.516, -5.701, 7.16], [-1.447, -2.094, 7.436], [-1.928, -7.529, 7.436], [-7.146, -4.715, 7.097], [-7.628, -10.15, 7.097], [-3.223, -1.953, 7.128], [-3.704, -7.388, 7.128], [-5.798, -0.723, 8.332], [-6.279, -6.158, 8.332], [-1.393, -3.904, 8.319], [-1.874, -9.339, 8.319], [-1.125, -1.261, 9.078], [-1.606, -6.696, 9.078], [-6.229, -3.633, 8.541], [-6.71, -9.068, 8.541], [-3.891, -4.957, 9.152], [-4.372, -10.392, 9.152], [-4.778, -2.41, 8.436], [-5.259, -7.844, 8.436], [-7.641, -2.754, 9.97], [-8.123, -8.188, 9.97], [-5.816, -5.142, 9.916], [-6.298, -10.577, 9.916], [-2.151, -4.906, 9.919], [-2.632, -10.341, 9.919], [-7.619, -4.917, 10.551], [-8.1, -10.352, 10.551], [-2.277, -3.256, 10.812], [-2.758, -8.691, 10.812], [-4.936, -1.322, 10.844], [-5.405, -6.753, 10.84], [-5.169, -4.019, 11.476], [-5.631, -9.473, 11.464], [-2.034, -0.49, 11.526], [-2.52, -5.928, 11.526], [-7.367, -2.2, 11.824], [-7.852, -7.676, 11.825], [-7.545, 0.017, 12.451], [-8.055, -5.416, 12.446], [-3.669, -0.024, 12.475], [-4.176, -5.475, 12.447], [-1.82, -2.324, 12.477], [-2.314, -7.712, 12.476], [-5.548, -2.394, 12.391], [-6.026, -7.867, 12.387], [-3.651, -2.146, 13.048], [-4.136, -7.563, 13.056], [-5.791, -0.56, 13.401], [-6.332, -6.0, 13.321], [-1.435, -3.933, 13.384], [-1.916, -9.332, 13.445], [-1.166, -1.158, 14.022], [-1.682, -6.616, 14.018], [-5.962, -3.24, 14.133], [-6.353, -8.68, 14.118], [-3.945, -4.992, 14.38], [-4.338, -10.308, 14.372], [-3.951, -2.682, 14.848], [-4.482, -8.082, 14.916], [-7.901, -2.7, 14.983], [-8.17, -8.142, 14.873], [-5.835, -5.089, 14.856], [-6.21, -10.558, 14.98], [-2.131, -5.013, 15.165], [-2.521, -10.413, 15.067], [-7.655, -4.836, 15.561], [-8.052, -10.111, 15.489], [-2.292, -3.167, 15.591], [-2.795, -8.594, 15.88], [-4.68, -1.296, 15.913], [-5.577, -6.674, 16.01], [-9.312, -11.852, 17.48], [-10.48, -14.009, 17.453], [-8.149, -5.346, 17.414], [-9.377, -7.503, 17.331], [-10.599, -9.686, 17.454], [-11.759, -11.795, 17.361], [-12.976, -14.084, 17.507], [-10.632, -5.339, 17.492], [-11.902, -7.494, 17.512], [-13.069, -9.656, 17.535], [-6.791, -11.899, 17.473], [-7.956, -14.039, 17.558], [-13.075, -5.356, 17.521], [-6.865, -7.512, 17.434], [-8.006, -9.732, 17.414], [-8.023, -11.142, 19.427], [-9.214, -13.301, 19.443], [-6.927, -4.622, 19.459], [-8.148, -6.787, 19.378], [-9.305, -8.952, 19.419], [-10.532, -11.117, 19.405], [-11.702, -13.275, 19.438], [-9.414, -4.609, 19.442], [-10.605, -6.794, 19.44], [-11.807, -8.945, 19.461], [-13.003, -11.121, 19.454], [-6.718, -13.298, 19.474], [-11.912, -4.575, 19.45], [-13.114, -6.79, 19.494], [-6.844, -8.948, 19.424], [-6.763, -10.393, 21.415], [-7.953, -12.567, 21.415], [-5.687, -3.871, 21.415], [-6.877, -6.045, 21.415], [-8.066, -8.219, 21.415], [-9.256, -10.393, 21.415], [-10.446, -12.567, 21.415], [-8.18, -3.871, 21.415], [-9.37, -6.045, 21.415], [-10.56, -8.219, 21.415], [-11.749, -10.393, 21.415], [-12.939, -12.567, 21.415], [-10.673, -3.871, 21.415], [-11.863, -6.045, 21.415], [-13.053, -8.219, 21.415], [-9.218, -11.842, 23.416], [-10.408, -14.016, 23.416], [-8.142, -5.32, 23.416], [-9.332, -7.494, 23.416], [-10.522, -9.668, 23.416], [-11.711, -11.842, 23.416], [-12.901, -14.016, 23.416], [-10.635, -5.32, 23.416], [-11.825, -7.494, 23.416], [-13.015, -9.668, 23.416], [-6.725, -11.842, 23.416], [-7.915, -14.016, 23.416], [-13.128, -5.32, 23.416], [-6.839, -7.494, 23.416], [-8.028, -9.668, 23.416]]}, "notes_on_the_results": {"warnings": ["The film lies on a reconstruction that, when bare, is 0.25 J/m² above the other. The work to part assumes that the face has time to rebuild as it's bared, and would be 1.51 J/m² if it hadn't. A film that is laid cold may stay on the lower reconstruction, where it takes 1.01 J/m² to part.", "The face's reconstructions come from short searches, so the film or the bare face may prefer yet another."], "why_null": "work_to_part_by_PET_MAD_J_per_m2 and given_back_as_sides_relax_J_per_m2 weren't calculated for the slabs that give the work to part."}, "run_times": ["search of a film's placings with PET-MAD (140 atoms): 257 s on 16 vCPUs (AMD EPYC).", "r²SCAN+rVV10 relaxation of a slab (140 atoms): 591 s on 60 vCPUs (AMD EPYC).", "r²SCAN+rVV10 relaxation of a slab, 4 runs (60 to 80 atoms): 99 to 416 s each on 16 vCPUs (AMD EPYC, Intel Xeon).", "r²SCAN+rVV10 single point of a bare slab, 2 runs (80 atoms): 49 to 61 s each on 16 vCPUs (AMD EPYC, Intel Xeon).", "r²SCAN+rVV10 single point of a bare film, with spin, in the DFT code, 2 runs (60 atoms): 223 to 287 s each on 16 vCPUs (AMD EPYC, Intel Xeon).", "r²SCAN+rVV10 single point of a joined cell, with spin, in the DFT code, 2 runs (140 atoms): 257 to 287 s each on 32 vCPUs (AMD EPYC).", "r²SCAN+rVV10 single point of a crystal (10 atoms): 14 s on 16 vCPUs (Intel Xeon).", "HSE06 single point of a crystal (10 atoms): 11 s on 16 vCPUs (AMD EPYC).", "search of a film's placings with PET-MAD (140 atoms): 489 s on 16 vCPUs (AMD EPYC).", "r²SCAN+rVV10 relaxation of a joined cell, with spin, in the DFT code (140 atoms): 1,726 s on 32 vCPUs (Intel Xeon).", "r²SCAN+rVV10 relaxation of a bare slab, 2 runs (80 atoms): 212 to 998 s each on 16 vCPUs (AMD EPYC).", "r²SCAN+rVV10 relaxation of a bare film, with spin, in the DFT code, 2 runs (60 atoms): 785 to 1,368 s each on 16 vCPUs (Intel Xeon)."]}